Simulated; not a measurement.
{"material": "amorphous Ta₀.₉Ga₀.₁O₂.₄ on GaN", "family": "amorphous insulators on GaN and silicon carbide", "design": {"channel": "GaN", "host": "Ta", "guest": "Ga", "share": 0.1, "nitrogen": 0}, "what": "one cell of amorphous Ta₀.₉Ga₀.₁O₂.₄", "formula": "Ga3Ta27O72", "method": "Quenched from the melt with the learned potential PET-MAD, which also gave the vibrations, and relaxed with its cell in r²SCAN (our DFT code). The gap with vibrations is from one snapshot, so its difference from the gap at rest is noisy. A gap is at Γ. It passes over one filled level for every 20 anions, and up to as many empty ones that are spread over fewer than ten atoms. The optical permittivity is from r²SCAN in VASP.", "check_against_measurements": {"summary": "Barriers for holes were compared with 18 photoemission values from three groups, mostly of simple oxides on GaN. A change of insulator within one group's values was 0.63 eV off, against 1.03 eV for predicting no change, but among the metal oxides alone it was hardly better than predicting no change. Barriers for electrons failed the same check (1.6 eV off, no better than no change), and oxynitrides, the interface's own dipole and the other properties are unchecked.", "properties": {"barrier for holes": {"bar": "missed, with an error in a change of 0.63 eV, where 0.5 was allowed and predicting no change gives 1.03", "least_change_taken_as_resolved": "0.65 eV"}}, "failed": {"barrier for electrons": "an error in a change of 1.63 eV, against a bar of 0.50 and 1.60 for predicting no change"}}, "known_limit": "Against 12 measured cases on GaN and SiC, ten of this method's conduction edges were within about 0.8 eV, as often high as low. MgO's was about 3 eV too low, and that of an oxide of Al and Ti 1.5 eV too high. So a change in the barrier for electrons between insulators was no better than predicting none.", "caveats": ["By our own rule, a cell is partly crystallised if its cations' strongest Bragg peak is over half a perfect crystal's. Glassy ones have 0.15 to 0.4 of it, and some lie between.", "The hybrid's gaps of these glasses can miss those of real films by about 2 eV either way. Silica's is 9.9 eV against a measured 8.9 (Afanas'ev and Stesmans, 2000), and MgO's barriers on GaN are 2.3 eV for holes and 0.1 for electrons, against a measured 1.2 and 2.8 (Supardan and colleagues, 2019)."], "quench_ps": 13.8, "partly_crystallised": false, "density_g_cm3": 5.973, "optical_permittivity_zz": 3.429, "gap_ev": {"r2scan": 4.182, "hse06": 5.254, "dielectric_dependent_pbe0": 6.415, "dielectric_dependent_pbe0_with_vibrations": 6.027}, "cations": {"Ga": {"anions_around": 4.0, "median_bond_angstrom": 1.825}, "Ta": {"anions_around": 5.407, "median_bond_angstrom": 1.943}}, "largest_force_left_ev_angstrom": 0.028, "structure_from_learned_potential": {"lattice_angstrom": [[12.095, 0.0, 0.0], [0.0, 12.095, 0.0], [0.0, 0.0, 12.095]], "sites_fractional": [["O", 0.4071, 0.3536, 0.151], ["O", 0.9681, 0.2039, 0.7679], ["O", 0.0844, 0.8304, 0.8766], ["O", 0.9145, 0.4095, 0.3739], ["Ta", 0.1141, 0.5152, 0.628], ["Ta", 0.0394, 0.8083, 0.7192], ["O", 0.8213, 0.61, 0.3477], ["Ta", 0.9188, 0.2633, 0.3231], ["O", 0.3579, 0.5654, 0.4151], ["O", 0.4498, 0.0297, 0.4622], ["Ta", 0.2176, 0.5915, 0.3509], ["O", 0.32, 0.2894, 0.8295], ["O", 0.1726, 0.1119, 0.8497], ["O", 0.824, 0.8838, 0.2227], ["O", 0.7799, 0.6658, 0.9667], ["Ta", 0.9291, 0.531, 0.2606], ["Ta", 0.5167, 0.8899, 0.8179], ["Ta", 0.8984, 0.3382, 0.7523], ["O", 0.5118, 0.672, 0.2718], ["Ta", 0.654, 0.1433, 0.9206], ["O", 0.6284, 0.0084, 0.327], ["O", 0.0564, 0.2167, 0.2847], ["O", 0.5577, 0.2367, 0.9892], ["Ga", 0.7789, 0.7828, 0.8639], ["O", 0.477, 0.1458, 0.2192], ["O", 0.8995, 0.167, 0.4431], ["O", 0.4466, 0.7751, 0.0484], ["O", 0.5901, 0.9983, 0.9115], ["O", 0.6848, 0.7849, 0.391], ["O", 0.064, 0.5952, 0.2855], ["O", 0.8268, 0.2302, 0.2032], ["O", 0.2251, 0.449, 0.2799], ["O", 0.9862, 0.0171, 0.9484], ["Ta", 0.4518, 0.0701, 0.6157], ["O", 0.7801, 0.1731, 0.0007], ["O", 0.8931, 0.7957, 0.7696], ["O", 0.2252, 0.8971, 0.0069], ["O", 0.4587, 0.1275, 0.7671], ["O", 0.8496, 0.9609, 0.4586], ["O", 0.3586, 0.96, 0.8473], ["O", 0.7974, 0.8708, 0.9894], ["Ta", 0.4611, 0.0216, 0.307], ["Ta", 0.3201, 0.3286, 0.2739], ["Ga", 0.0338, 0.1502, 0.8954], ["O", 0.6921, 0.1946, 0.7834], ["O", 0.3971, 0.509, 0.8706], ["O", 0.6975, 0.7131, 0.1655], ["Ta", 0.7477, 0.9164, 0.3522], ["O", 0.4238, 0.7634, 0.8411], ["Ta", 0.071, 0.9163, 0.024], ["Ta", 0.9921, 0.0401, 0.5024], ["O", 0.9926, 0.8037, 0.096], ["O", 0.9891, 0.4541, 0.707], ["O", 0.2651, 0.7224, 0.2788], ["O", 0.2482, 0.2241, 0.4015], ["O", 0.5289, 0.3577, 0.7511], ["O", 0.7486, 0.4195, 0.0447], ["O", 0.8649, 0.3665, 0.8937], ["Ta", 0.2172, 0.238, 0.5503], ["Ta", 0.6277, 0.2898, 0.6569], ["O", 0.9996, 0.2437, 0.0094], ["O", 0.3331, 0.3218, 0.6125], ["O", 0.3002, 0.1086, 0.6146], ["Ga", 0.447, 0.2218, 0.0905], ["O", 0.2988, 0.0232, 0.2999], ["O", 0.4249, 0.3604, 0.3858], ["O", 0.589, 0.3726, 0.5338], ["O", 0.3563, 0.1366, 0.0058], ["Ta", 0.6988, 0.5632, 0.0671], ["O", 0.0539, 0.6639, 0.669], ["O", 0.2058, 0.8259, 0.7195], ["O", 0.0842, 0.1459, 0.571], ["O", 0.6435, 0.8058, 0.8053], ["O", 0.451, 0.8841, 0.2402], ["O", 0.1048, 0.0145, 0.1488], ["O", 0.6649, 0.5158, 0.2181], ["Ta", 0.1682, 0.0959, 0.2622], ["O", 0.5636, 0.5812, 0.9987], ["O", 0.2584, 0.6819, 0.9241], ["Ta", 0.4758, 0.4771, 0.4844], ["O", 0.231, 0.4978, 0.719], ["Ta", 0.3758, 0.4145, 0.7491], ["O", 0.8755, 0.6106, 0.1354], ["O", 0.435, 0.5115, 0.6272], ["O", 0.5783, 0.1583, 0.587], ["O", 0.1271, 0.3715, 0.5571], ["O", 0.5937, 0.5702, 0.4435], ["Ta", 0.4035, 0.7384, 0.1948], ["Ta", 0.8339, 0.7749, 0.1017], ["Ta", 0.26, 0.8261, 0.8653], ["Ta", 0.3246, 0.1323, 0.8594], ["O", 0.2485, 0.2107, 0.1922], ["Ta", 0.666, 0.6343, 0.3206], ["O", 0.1507, 0.5894, 0.4907], ["O", 0.5007, 0.9293, 0.6681], ["O", 0.7776, 0.3429, 0.6535], ["O", 0.9428, 0.4019, 0.1633], ["O", 0.3572, 0.6004, 0.1111], ["Ta", 0.8661, 0.3049, 0.0577], ["O", 0.0806, 0.0164, 0.3839], ["Ta", 0.4069, 0.6336, 0.9698], ["O", 0.0158, 0.9225, 0.6104]]}, "structure_after_r2scan": {"lattice_angstrom": [[12.13, -0.133, -0.146], [-0.133, 11.785, 0.18], [-0.146, 0.18, 12.154]], "sites_fractional": [["O", 0.3926, 0.3633, 0.1307], ["O", 0.9556, 0.195, 0.7738], ["O", 0.0777, 0.8187, 0.8806], ["O", 0.9168, 0.4108, 0.3806], ["Ta", 0.1176, 0.5193, 0.6266], ["Ta", 0.0262, 0.8017, 0.7246], ["O", 0.8235, 0.6169, 0.3496], ["Ta", 0.9242, 0.2644, 0.32], ["O", 0.3483, 0.5573, 0.4248], ["O", 0.4494, 0.0522, 0.4608], ["Ta", 0.2133, 0.5937, 0.3527], ["O", 0.326, 0.2927, 0.7915], ["O", 0.1678, 0.1224, 0.8436], ["O", 0.815, 0.8886, 0.2166], ["O", 0.7633, 0.6675, 0.9693], ["Ta", 0.9236, 0.5321, 0.2665], ["Ta", 0.5068, 0.9125, 0.8221], ["Ta", 0.898, 0.3376, 0.7628], ["O", 0.5088, 0.6641, 0.2723], ["Ta", 0.6444, 0.1457, 0.923], ["O", 0.6267, 0.0176, 0.3294], ["O", 0.0587, 0.2115, 0.2858], ["O", 0.5564, 0.2473, 0.9863], ["Ga", 0.765, 0.7881, 0.8639], ["O", 0.467, 0.1531, 0.209], ["O", 0.9095, 0.1717, 0.4496], ["O", 0.4611, 0.7741, 0.0526], ["O", 0.5848, 0.9954, 0.9387], ["O", 0.6823, 0.7851, 0.387], ["O", 0.0601, 0.598, 0.2833], ["O", 0.8282, 0.2127, 0.209], ["O", 0.2222, 0.4525, 0.2758], ["O", 0.9934, 0.0081, 0.9532], ["Ta", 0.4646, 0.0704, 0.6139], ["O", 0.7706, 0.1669, 0.0088], ["O", 0.8807, 0.7883, 0.7729], ["O", 0.2258, 0.8777, 0.0116], ["O", 0.4844, 0.0987, 0.7826], ["O", 0.8554, 0.9598, 0.4494], ["O", 0.3396, 0.9615, 0.8385], ["O", 0.797, 0.8762, 0.9861], ["Ta", 0.4626, 0.0299, 0.3055], ["Ta", 0.3176, 0.3332, 0.2595], ["Ga", 0.0323, 0.1479, 0.8997], ["O", 0.7046, 0.2025, 0.7923], ["O", 0.4118, 0.5167, 0.8628], ["O", 0.6908, 0.7087, 0.1669], ["Ta", 0.7468, 0.9214, 0.3471], ["O", 0.4203, 0.7743, 0.8521], ["Ta", 0.0733, 0.9018, 0.0302], ["Ta", 0.9972, 0.0421, 0.5048], ["O", 0.985, 0.7922, 0.1021], ["O", 0.01, 0.4357, 0.7155], ["O", 0.2673, 0.725, 0.2802], ["O", 0.2528, 0.2275, 0.3996], ["O", 0.5374, 0.3569, 0.748], ["O", 0.7451, 0.4077, 0.0481], ["O", 0.8732, 0.3707, 0.9037], ["Ta", 0.2313, 0.248, 0.5459], ["Ta", 0.6395, 0.293, 0.6604], ["O", 0.9954, 0.2334, 0.0166], ["O", 0.3581, 0.3499, 0.5767], ["O", 0.3198, 0.1302, 0.6387], ["Ga", 0.4385, 0.231, 0.0757], ["O", 0.3, 0.0197, 0.3052], ["O", 0.4311, 0.3631, 0.3621], ["O", 0.5845, 0.358, 0.5303], ["O", 0.3522, 0.1493, 0.9818], ["Ta", 0.696, 0.5527, 0.0745], ["O", 0.0397, 0.6567, 0.6702], ["O", 0.1922, 0.8186, 0.7199], ["O", 0.104, 0.1439, 0.5679], ["O", 0.6336, 0.8295, 0.8052], ["O", 0.4535, 0.8891, 0.241], ["O", 0.1085, 0.9991, 0.1545], ["O", 0.6714, 0.5041, 0.2268], ["Ta", 0.1675, 0.0879, 0.2655], ["O", 0.5557, 0.567, 0.0131], ["O", 0.2601, 0.6664, 0.9156], ["Ta", 0.4685, 0.4639, 0.4854], ["O", 0.2456, 0.5123, 0.7048], ["Ta", 0.3925, 0.4347, 0.7376], ["O", 0.8634, 0.6031, 0.1342], ["O", 0.4602, 0.5304, 0.6268], ["O", 0.6011, 0.1464, 0.6029], ["O", 0.1393, 0.3758, 0.5524], ["O", 0.5917, 0.5571, 0.4392], ["Ta", 0.4053, 0.7396, 0.195], ["Ta", 0.8248, 0.7759, 0.1012], ["Ta", 0.2511, 0.8175, 0.8639], ["Ta", 0.3194, 0.1352, 0.8359], ["O", 0.2437, 0.2061, 0.1879], ["Ta", 0.6653, 0.6302, 0.3227], ["O", 0.1423, 0.601, 0.4892], ["O", 0.4869, 0.9216, 0.6619], ["O", 0.7823, 0.3636, 0.6571], ["O", 0.9371, 0.3925, 0.1761], ["O", 0.3487, 0.6059, 0.1098], ["Ta", 0.8636, 0.2944, 0.0628], ["O", 0.0835, 0.0084, 0.3903], ["Ta", 0.4111, 0.6376, 0.9731], ["O", 0.0066, 0.9246, 0.6198]]}, "run_times": ["r²SCAN and HSE06 on the channel's crystal in our DFT code (4 atoms): 11 s on 16 vCPUs (Intel Xeon).", "melt, quench and vibrations of the glass with PET-MAD, 6 runs (102 atoms): 1,835 to 2,426 s each on 4 vCPUs (AMD EPYC).", "r²SCAN relaxation of the glass in our DFT code, 6 runs (102 atoms): 229 to 603 s each on 16 vCPUs (AMD EPYC).", "levels of the glass in our DFT code, once with HSE06 and twice with dielectric-dependent PBE0, 6 runs (102 atoms): 253 to 460 s each on 16 vCPUs (AMD EPYC, Intel Xeon).", "melt and quench of the insulator on the channel with PET-MAD, 10 runs (279 atoms): 1,104 to 1,583 s each on 16 vCPUs (AMD EPYC).", "r²SCAN relaxation of the stack in our DFT code, 10 runs (369 atoms): 309 to 1,101 s each on 16 vCPUs (AMD EPYC, Intel Xeon)."]}